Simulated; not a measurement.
{"formula": "Ba3Nb2O2(PO4)4", "space_group": "P-1", "property": "point defect", "of": {"defect": "interstitial Ba"}, "method": {"name": "HSE06 supercell at one k-point, with the atoms held where r²SCAN left them after a search in PBEsol, and corrected for its size", "program": "VASP 6.6.1, with our DFT code for the band gap and the permittivities, and pydefect 0.10.1 for the correction", "known_error": "This sort of defect wasn't checked systematically, but donors' levels deeper than 0.1 eV were 0.3 eV from measured ones on average, and anion vacancies' 0.5 eV."}, "notes": ["Charges from +2 to 0 were calculated, in a supercell of 81 atoms whose images lie 11.1 Å apart. There, at one mean-value k-point, away from Γ, VASP relaxed six defect structures with PBEsol, and then, with r²SCAN, the best at each charge that the defect held. A relaxation stops, often at its first step in the second functional, once it is predicted to gain under 4 meV more in the first or 8 meV in the second, and that gain is counted. One that runs out of steps may have up to 50 meV left. The size correction (after Kumagai and Oba) uses a static permittivity of 8.2 to 12.4 by axis.", "Only its likeliest places were calculated, so a lower one may have been missed.", "The remaining notes are on the crystal's structure and ground state.", "In a wide-gap oxide of Ti, V, Nb, Ta, Mo or W, the gap in r²SCAN is typically 0 to 15% below the measured edge of absorption, by our tests."], "caution": "Some of these results are doubtful; see the notes after them.", "values": {"stable_charges": null, "transition_levels": null}, "structure": {"cell": {"a": 4.943, "b": 8.986, "c": 9.564, "alpha": 87.42, "beta": 79.97, "gamma": 78.92}, "sites": [["Ba", "1a", 0, 0, 0], ["Ba", "2i", 0.5056, 0.7706, 0.4067], ["Nb", "2i", 0.2339, 0.6162, 0.7714], ["P", "2i", 0.2034, 0.6306, 0.1396], ["P", "2i", 0.3188, 0.1232, 0.2793], ["O", "2i", 0.034, 0.7525, 0.2406], ["O", "2i", 0.0462, 0.1871, 0.2169], ["O", "2i", 0.0652, 0.4902, 0.1396], ["O", "2i", 0.249, 0.0676, 0.4304], ["O", "2i", 0.232, 0.5691, 0.5956], ["O", "2i", 0.2558, 0.6919, 0.9878], ["O", "2i", 0.4677, 0.2608, 0.2865], ["O", "2i", 0.4881, 0.5718, 0.1913], ["O", "2i", 0.4935, 0.0011, 0.1797]], "relaxed_in": "r²SCAN", "starting_structure": "a measured one from the Crystallography Open Database"}, "ground_state": {"method": "r²SCAN", "program": "our DFT code", "energy_above_hull_meV_per_atom": 0, "magnetic_order": "none"}, "notes_on_the_results": {"notes": ["VASP then ran HSE06 on three of the defect's structures and on the perfect cell, with the atoms held. Those are the states that were stable in r²SCAN or might become so, and the hybrid hasn't tested any other charge. The valence-band top is the perfect cell's highest level, moved by r²SCAN's step from its k-point to the true top, and the gap of 4.9 eV is HSE06's by our DFT code.", "Its levels in HSE06 aren't settled, since not every run finished soundly.", "Counting from the valence-band top, the study from r²SCAN's energies, in the same gap, has (+2/+1) at 3.74 eV; (+1/0) not settled.", "These further numbers aren't settled. By HSE06's own states, at +2 and +1, (+2/+1) lies 1.24 eV below the conduction-band bottom."]}, "run_times": {"this_property": ["Our DFT code, r²SCAN single point (27 atoms, 24 k-points): 17 s on 4 vCPUs (AMD EPYC).", "Our DFT code, HSE06 single point with band energies (27 atoms, 16 k-points, bands at 1 k-point): 2.6 min on 16 vCPUs (AMD EPYC).", "Our DFT code, r²SCAN single point with band energies (27 atoms, 54 k-points, bands at 4 k-points): 11 s on 16 vCPUs (AMD EPYC).", "Our DFT code, r²SCAN DFPT Γ-point phonons, permittivity and Born charges with their ground state (27 atoms, 24 k-points, further k-points of its own for the field's response): 68 s on 16 vCPUs (AMD EPYC).", "pydefect, finite-size charge corrections, 8 runs: 2 to 3 s each on 4 vCPUs (AMD EPYC), summing to 18 s.", "Its runs, timed or not, include those on the perfect crystal, and the semilocal search for the defect's structures."]}}